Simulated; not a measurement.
{"formula": "TiTe2", "space_group": "P-3m1", "property": "barrier to an atom's migration", "of": {"atom": "Te", "mechanism": "vacancy", "path": "the easiest that leads in all three directions"}, "method": {"name": "r²SCAN+rVV10 in a supercell, on paths from nudged elastic bands in the learned potential PET-MAD", "program": "The DFT code, with UPET 0.3.1 and ASE 3.30 for the paths"}, "notes": ["The barrier is the least energy, above the lowest form of one isolated vacancy, at which the hops that were found join into one network in three directions. The energy to make the vacancy, its binding to other defects, and zero-point motion are left out.", "The supercell has 54 atoms and repeats every 11.3 Å, with the crystal's lattice held. The vacancy is neutral, since the crystal is a metal.", "The potential's own figures and the size corrections come from structures that the learned potential PET-MAD relaxed and DFT didn't. The potential was trained on r²SCAN.", "Each energy has its own size correction, for the strain between the defect and its periodic copies, which the potential finds in a cell of 324 atoms.", "The search follows a limited number of forms and hops, and can miss a lower path.", "Fixed settings of the search for hops, unless a run says otherwise: BFGS relaxes the defect's forms to 0.015 eV/Å or for 150 steps, whichever comes first. Each hop is first relaxed halfway along, in up to 5 of the roomiest ways past the atoms in between. Only hops that may bear on a barrier, and a few more, get a band, by one of those ways. Another way gets one only if its middle lies below that band's top, so a lower way can be missed. A band starts with 5 to 9 images between its ends, and has springs of 1 eV/Å² and the improved tangent. FIRE moves it to 0.3 eV/Å or for 25 steps, and then, with its top image climbing and looser limits for the others, to 0.04 eV/Å or for 80 steps. A band that passes a resting place is split there. A top image that hasn't settled is then moved on its own, by BFGS. A hop is given up if its ends relax to other places, if over 0.12 eV/Å is left on its top image, or if an atom jumps over 2.2 Å between images. In a larger cell BFGS relaxes each form and saddle to 0.01 eV/Å or for 110 steps, with a saddle kept from moving along its band. Any band still running 120 minutes into the search is stopped, and so is any relaxation at 180 minutes.", "Fixed settings of DFT's correction of a hop: it takes up to 10 quasi-Newton steps, which start from the potential's force constants and move no atom over 0.2 Å. They end once the next is predicted to change the energy by under 0.02 eV, or 0.06 after the last that is allowed, and that change is added. A saddle whose first forces reach 0.15 eV/Å (rms) is also tested by a step off it, if any step is left.", "The values leave out spin–orbit coupling."], "caution": "Some of these results are doubtful; see the notes after them.", "values": {"barrier_in_all_three_directions_eV": 2.61, "hops_calculated_in_DFT": [{"between": "two Te sites", "length_Å": 3.89, "saddle_above_the_lowest_form_eV": 2.61}], "neighbours_of_the_moving_atom": {"at_the_limiting_saddle": "4 Ti at 3.83 Å and 4 Te at 3.34 Å", "nearest_other_atom_there": "Te at 4.19 Å", "nearest_Ti_there_had_they_not_moved": "3.81 Å", "nearest_Ti_when_it_is_on_its_lattice_site": "3 at 2.77 Å"}, "size_correction_in_the_barrier_eV": -0.25, "by_the_learned_potential_alone": {"barrier_in_all_three_directions_eV": 2.52, "energies_along_the_limiting_hop_without_size_correction_eV": [0.0, 0.32, 1.22, 2.33, 2.77, 2.48, 1.43, 0.36, 0.01], "limiting_hop_bows_by_Å": 0.2}}, "structure": {"cell": {"a": 3.78, "c": 6.622}, "sites": [["Ti", "1a", 0, 0, 0], ["Te", "2d", "1/3", "2/3", 0.2565]], "relaxed_in": "r²SCAN+rVV10", "starting_structure": "a measured one from the Crystallography Open Database"}, "ground_state": {"method": "r²SCAN+rVV10", "program": "dft", "energy_above_hull_meV_per_atom": 0, "magnetic_order": "none"}, "notes_on_the_results": {"notes": ["For the vacancy, DFT's energy is that of a structure which the potential relaxed and DFT didn't, since DFT's forces on it were already small. The path also needs 1 other kind of hop, with a lower saddle, which this calculation left to the potential.", "On the potential's vacancy and saddle, r²SCAN+rVV10 found forces of 0.11 eV/Å (rms). Relaxing the saddle in r²SCAN+rVV10 moved atoms by up to 0.11 Å. That took 1 step for the saddle.", "Of 5 candidate hops, the potential has a finished band for each. With no correction for the cell's size, it has the limiting hop's top at 2.77 eV. The lowest hops that this calculation left to the potential are one of 3.78 Å along a, with its top at 1.29 eV; one of 4.04 Å, at 1.31 eV; one of 5.43 Å, at 3.35 eV.", "The easiest path, which crosses the crystal in the ab plane, takes 1.03 eV, by a calculation that rests partly on structures which only the potential relaxed.", "To the potential this lattice is squeezed, with a mean pressure of 1.0 GPa, which can shift its own values.", "In the supercell the potential has 1.29 eV for the saddle that limits its own easiest path, and on the same structures, with no atom moved, a second potential, PET-OMat, has 1.21 eV.", "The remaining notes are on the crystal's structure and ground state.", "Only estimates put some other structures of this formula higher, so one may still be lower. They rest on stored DFT results in the DFT code's r²SCAN, shifted by a fit to the scale of the DFT code's r²SCAN+rVV10. Only the shift depends on structures that a learned potential relaxed."]}, "run_times": {"this_property": ["The learned potential PET-MAD, relaxations and nudged elastic bands for a vacancy's hops, then single points of the smaller cell in PET-OMat (53 atoms, at least 5 paths, minima and saddles relaxed again with 323 atoms): 5.8 min on 16 vCPUs (AMD EPYC).", "The learned potential PET-MAD, finite-difference Hessian to precondition DFT's steps, 2 runs (53 atoms): 25 to 45 s each on 4 vCPUs (AMD EPYC).", "r²SCAN+rVV10 single point, 3 runs (53 atoms, 4×4×4 k-mesh): 68 s to 2.6 min each on 16 vCPUs (AMD EPYC), summing to 5.7 min.", "Together these used 3.1 vCPU-hours."]}}